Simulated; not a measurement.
{"film": "amorphous SnO₂", "defect": "one H in an oxygen vacancy", "series": "Single H atoms in oxygen vacancies in amorphous SnO₂, from site to site", "method": "Plane-wave PAW DFT in our DFT code, at the one k-point (¼, ¼, ¼) and at the film's own fixed lattice. r²SCAN found the structures, with the middle of a smooth cutoff at 330 eV in the searches and then at 540 eV. HSE06, DD-PBE0 and HISS are single points at those structures, at 510 eV. DD-PBE0 has 1/ε∞ = 0.259 of exact exchange, by the film's calculated ε∞, and HISS is a double range-separated hybrid. An even number of electrons was relaxed without spin, and then tested for a lower magnetic state in r²SCAN, but in the hybrids only at saddles with a narrow gap. \"HSE06, relaxed\" is no single point, but has each structure converged again in HSE06. At each charge DFT relaxed starting structures about the site, and for a full shell that stayed there a learned potential proposed more. The lowest form at the site was taken, which needn't be the lowest in the cell. Where hops were searched, it then settled, step by step, into any lower minimum that it reaches with its electrons kept, either over less than 0.2 eV or, if that minimum is no hop away, by a way no higher than its lowest hop. Values are for the settled form unless they say otherwise. Only forms with the H on metal were searched, and a hydroxyl beside trapped electrons may lie lower, as one did by 1.1 eV in r²SCAN in a cell of amorphous SnO₂. Further electrons count as the defect's if a metal within 4.2 Å of the H has a good share of them, so their trap may be a new bond beside it. Some starts at −1 moved metals, an O or the H by 1 to 3 Å to make room for one, and how fast such a form arises is unknown. The learned potential followed up only the first round of those starts, and only where that gave a new or lower form. A formation energy has the Fermi level at the conduction edge, counts O from ½O₂ and H from ½H₂ at rest, and has Kumagai and Oba's correction for a charge's images. A level (q/q′) is the Fermi level at which those charges tie. Levels are counted from the same method's conduction edge in the perfect cell, with its atoms at rest, so a negative one is in the gap and a positive one in the band. That edge is at Γ, from a 2×2×2 mesh. Electrons that spread over more than a quarter of the atoms are the band's, and give no value. Atoms' shares and charges, lengths and harmonic wavenumbers are r²SCAN's. A free energy adds the ideal gas and three modes for each atom that comes or goes, and no other change in the film's vibrations or edges. To see whether the glass itself had relaxed, each full shell's form was undone, with any missing O put back in the best of up to 25 holes. A form one hop away wasn't, and may include such a gain. It's the end of one of the lowest few hops, and others may end lower. A metal counts as bonded to O and to H within 2.6 and 2.35 Å for Sn. A bond to O is broken or made if it passes that by 0.15 Å on both sides. Coordinates are in Å from the O, the vacant site, the H or the middle of two H.", "film's_making": "The film is modelled by 6 cubic and periodic cells of 156 atoms, with no surface and no hydrogen of their own. They're fully oxidised (Sn at +4), so no cation dopes them, and they have no carriers. A learned potential cooled each from a melt, at 30 K/ps from 1,900 to 700 K, at no pressure. r²SCAN relaxed the cells to zero pressure, though a cube keeps a shear stress, mostly of 1 to 2 GPa, and aged them: it put a vacancy (neutral, and +2) or a proton at each O, or a hydride beside each metal atom, relaxed, undid that and relaxed again, and kept forms that were over 0.04 eV lower with no O–O or metal–metal bond. A wider search can still find lower ones. A sputtered or ALD film isn't made so, and its structure may differ.", "known_errors": "A random sample of defects was repeated, across some tens of amorphous oxides of In or Sn with various other cations. At the same structures, 34 r²SCAN levels differed in VASP by 0.03 eV, and 70 formation energies by 0.05 (root mean squares; 2 and 4% of the gap). From each method's conduction edge, 136 levels lay on average 0.53 eV higher in r²SCAN than in the RPA with G₀W₀'s edge, and 0.38 higher in HSE06 (20 and 14% of G₀W₀'s gap). DD-PBE0's and HISS's differed from the RPA's by 2 and 4% of it (root mean squares), though their gaps are 19 and 23% wider. None of those was a one-electron level, or that of a hydroxyl's own search. The following tests are of the same methods in amorphous In–Ga–Zn oxides, and not in this film. At 34 sites r²SCAN's search was repeated with twice the effort and another seed. Of their 60 forms, 49 kept their energy within 0.05 eV. Seven came out lower, by up to 0.4 eV (about 30% of r²SCAN's gap), and four higher, by up to 0.75. Forms in five compositions were relaxed again in cells eight times as large, in r²SCAN at the lower cutoff and with no new search. Some bare vacancies then gave their electrons to the band, and fell by 0.4 to 1.5 eV (30% of r²SCAN's gap or more), so the small cell can hold forms that a film wouldn't. They were all three neutral ones whose filled level lay within 0.3 eV of the conduction edge, three of 13 from there to 0.7, and seven of nine at +1 within 0.6, but none of 13 deeper forms. With electrons kept at the defect, 39 levels moved by 0.05 eV (root mean square; 4% of that gap), and 81 formation energies by 0.06, but 20 others, in which more than five atoms move over 0.5 Å, by 0.18 (15%). Those tests were made before starts that rearrange the film were added at −1. With about twice the starts, that form's energy then stayed within 0.05 eV at 11 of 16 sites, fell at two, by up to 0.7 eV (about half of r²SCAN's gap), and rose at three, by up to 0.5. In cells eight times as large, 20 forms with two electrons trapped beside one H were relaxed again too. Five of the nine whose filled level lay over r²SCAN's conduction edge or within 0.3 eV of it gave them to the band, but none of 11 deeper ones. With their electrons kept, their levels moved by 0.05 eV (root mean square; 3% of r²SCAN's gap).", "lab_check": "Nothing that this method gives for defects in this film has been checked against measurements. Against six measured amorphous oxides with Sn or Mg, HSE06's gaps were on average 31% too narrow, and HISS's and DD-PBE0's 12 and 15% off (root mean squares). What follows is of the same method in oxides of In, Ga and Zn alone. We found no measured thermodynamic level or formation energy of this defect in an amorphous film, so those and their trends with composition are unchecked. In crystalline ZnO, r²SCAN makes H on an O site a shallow donor, as is observed. Five of hydrogen's harmonic wavenumbers in crystalline ZnO and In₂O₃ were 5.3% from measured ones in r²SCAN (root mean square, with the stretches' anharmonicity taken out), which just misses our bar of 5%. This defect's two were 8% low and 5% high. HSE06's gap of amorphous InGaZnO₄ is 21% under measured ones, and DD-PBE0's and HISS's are 8 to 9% over.", "cell": {"atoms": "Sn52 O104", "side_Å": 12.71, "film's_density_g/cm³": 6.41}, "site": "cell 3, site 96 (Sn2), an O that was chosen at random, apart from its cell's others", "that_O_in_the_perfect_film": {"its_metals_(and_how_many_O_each_has)": "Sn at 1.90 Å (5 O), Sn at 1.94 Å (5 O)", "Bader_charge_e": -1.27, "electron's_potential_energy_over_the_mean_at_O_eV": 0.63, "atoms_within_3.5_Å_xyz": "O 0.00 0.00 0.00; Sn 0.80 1.65 0.51; Sn 0.15 -1.56 -1.14; O -2.71 0.18 0.73; O 0.25 -2.76 0.49; O -0.98 2.48 0.92; O -1.84 -1.87 -1.30; O 1.03 -0.73 -2.68; O -0.27 -1.00 2.83; O 2.72 1.28 -0.09; O 1.67 1.34 2.27; O -1.21 1.21 -2.83; Sn -2.17 -0.87 2.50"}, "cell's_gap_eV": {"r²SCAN": 1.1, "HSE06": 2.09, "DD-PBE0": 2.88, "HISS": 3.09, "HSE06, relaxed": 2.17}, "calculated_static_permittivity_in_the_correction": 13.4, "charges": [{"charge": "+1", "starting_structures": "23, of which 1 went to another place or bonding", "hydrogen_is": "H on metal", "hydrogen": [{"nearest_O_Å": 2.635, "its_metals": "Sn at 1.77 Å (4 O), Sn at 2.06 Å (4 O)", "Bader_charge_e": -0.39}], "from_the_chosen_site_Å": 0.19, "film's_change": {"furthest_move": "O by 0.31 Å"}, "atoms_within_3.5_Å_xyz": "H 0.00 0.00 0.00; Sn 0.65 1.53 0.61; Sn 0.02 -1.73 -1.12; O 0.94 -0.62 -2.38; O -1.13 2.35 0.93; O 2.56 1.16 -0.02; O 0.11 -2.77 0.55; O -2.75 0.10 0.75; O -0.38 -0.99 2.67; O -1.96 -1.90 -1.24; O 1.52 1.24 2.35; O -1.34 1.15 -2.70", "H's_wavenumbers_cm⁻¹": [1692, 744, 534], "formation_energy_eV": {"r²SCAN": 2.18, "HSE06": 2.16, "DD-PBE0": 2.52, "HISS": 2.8, "HSE06, relaxed": 2.2}, "of_which_the_images'_correction_in_r²SCAN_eV": 0.11, "a_lower_form_one_hop_away": {"hop": "from H on metal to a hydroxyl", "barrier_in_r²SCAN_eV": 0.61, "formation_energy_eV": {"r²SCAN": 1.17, "HSE06": 1.14, "DD-PBE0": 1.5, "HISS": 1.91, "HSE06, relaxed": 1.16}}, "to_add_for_a_free_energy_eV": {"for its O, against 0.2 bar of O₂": {"100 °C": -0.37}, "for its H, against 0.05 bar of H₂": {"100 °C": 0.3, "250 °C": 0.41}, "note": "Those two gases can't be in equilibrium together. In H₂, water sets a far lower potential for O, which wasn't calculated."}}, {"charge": "0", "starting_structures": "6, of which 5 gave electrons to the conduction band", "hydrogen_is": "H on metal", "hydrogen": [{"nearest_O_Å": 2.612, "its_metals": "Sn at 1.74 Å (4 O), Sn at 2.18 Å (4 O)", "Bader_charge_e": -0.37}], "trapped_electrons": {"of_the_highest_filled_level": "Sn with 4 O has 18% (and gains 0.56 e)"}, "from_the_chosen_site_Å": 0.14, "film's_change": {"furthest_move": "Sn by 2.03 Å", "move_over_0.5_Å": "2 Sn and 6 O", "bonds_broken": "4 Sn–O", "bonds_made": "3 Sn–O"}, "trapped_electrons'_Kohn–Sham_level_eV": {"r²SCAN": -0.68, "HSE06": -1.26, "DD-PBE0": -2.0, "HISS": -1.91, "HSE06, relaxed": -1.26}, "formation_energy_eV": {"r²SCAN": 5.74, "HSE06": 5.78, "DD-PBE0": 5.81, "HISS": 6.41, "HSE06, relaxed": 5.74}}, {"charge": "−1", "starting_structures": "69, of which 43 gave electrons to the conduction band, 2 went to another place or bonding and 1 trapped their charge elsewhere in the film", "hydrogen_is": "H on metal", "hydrogen": [{"nearest_O_Å": 2.369, "its_metals": "Sn at 1.72 Å (4 O)", "Bader_charge_e": -0.31}], "trapped_electrons": {"of_the_highest_filled_level": "Sn with 4 O has 31% (and gains 0.97 e), Sn with 4 O has 7% (and gains 0.44 e)", "closest_of_those_metals": "Sn–Sn at 3.22 Å, against 3.67 in the perfect film"}, "from_the_chosen_site_Å": 2.82, "film's_change": {"furthest_move": "O by 0.69 Å", "move_over_0.5_Å": "1 O", "bonds_made": "2 Sn–O"}, "atoms_within_3.5_Å_xyz": "H 0.00 0.00 0.00; Sn -1.68 0.23 -0.32; O 2.30 -0.47 0.28; O -2.06 -0.80 1.45; O -1.34 0.98 -2.14; O -1.81 -1.62 -1.59; O 0.73 0.63 2.82; O 1.41 -0.71 -2.53; O 1.81 1.90 -1.63; O 0.73 2.99 0.67; Sn 2.23 -0.66 2.28; O 0.58 -1.86 2.70; O 1.24 -2.87 -1.26; Sn -0.14 -1.98 -2.73", "H's_wavenumbers_cm⁻¹": [1889, 722, 507], "trapped_electrons'_Kohn–Sham_level_eV": {"r²SCAN": -0.32, "HSE06": -0.88, "DD-PBE0": -1.61, "HISS": -1.46, "HSE06, relaxed": -0.87}, "formation_energy_eV": {"r²SCAN": 3.64, "HSE06": 3.44, "DD-PBE0": 3.12, "HISS": 3.48, "HSE06, relaxed": 3.38}, "of_which_the_images'_correction_in_r²SCAN_eV": 0.11, "to_add_for_a_free_energy_eV": {"for its O, against 0.2 bar of O₂": {"100 °C": -0.37}, "for its H, against 0.05 bar of H₂": {"100 °C": 0.31}, "note": "Those two gases can't be in equilibrium together. In H₂, water sets a far lower potential for O, which wasn't calculated."}}], "level_(+1/−1)_from_the_conduction_edge_eV": {"r²SCAN": 0.73, "HSE06": 0.64, "DD-PBE0": 0.3, "HISS": 0.34, "HSE06, relaxed": 0.59}, "that_level_with_the_lower_forms_one_hop_away_eV": {"r²SCAN": 1.23, "HSE06": 1.15, "DD-PBE0": 0.81, "HISS": 0.79, "HSE06, relaxed": 1.11}, "stable_charge_at_the_conduction_edge,_before_any_hop": {"r²SCAN": "+1", "HSE06": "+1", "DD-PBE0": "+1", "HISS": "+1", "HSE06, relaxed": "+1"}, "those_methods_agree_on_it": true, "formation_energy_of_this_site's_vacancy_with_no_H,_before_any_settling_elsewhere,_by_charge_eV": {"0": {"r²SCAN": 2.27, "HSE06": 2.01, "DD-PBE0": 2.03, "HISS": 2.3, "HSE06, relaxed": 1.99}}, "energy_of_filling_it_from_H₂,_for_each_H,_with_electrons_at_the_conduction_edge_eV": {"from charge 0 to +1": {"r²SCAN": -0.09, "HSE06": 0.15, "DD-PBE0": 0.49, "HISS": 0.51, "HSE06, relaxed": 0.2}}, "notes": ["At charge 0, the form given is a separate and much higher structure, and not the lowest charge's form with one electron fewer, so no level is taken from it."], "note_on_the_runs": "A run of rough relaxations has up to four, with the time of all and the steps of the longest.", "run_times": ["rough r²SCAN relaxations of a search, in our DFT code, 35 runs (156 atoms): 52 to 2,507 s each on 4 vCPUs (AMD EPYC, AMD EPYC 9755, Intel Xeon).", "relaxations with a learned potential, and not DFT, 2 runs (156 atoms): 4 to 7 s each on one shared H100.", "r²SCAN relaxation and single point, in our DFT code, 5 runs (156 atoms): 175 to 529 s each on 8 vCPUs (AMD EPYC, AMD EPYC 9755, Intel Xeon).", "single points in HSE06, DD-PBE0, HISS, with the search for lower states, in our DFT code, 4 runs (156 atoms): 34 to 138 s each on one H100.", "HSE06 relaxation and single point, in our DFT code, 4 runs (156 atoms): 19 to 55 s each on one H100.", "r²SCAN force constants by finite differences, in our DFT code, 3 runs (156 atoms): 222 to 314 s each on 8 vCPUs (AMD EPYC 9755, Intel Xeon).", "the molecule O₂ in each method, in our DFT code (2 atoms): 82 s on one H200.", "the molecule H₂ in each method, in our DFT code (2 atoms): 61 s on one H200.", "single points in r²SCAN, HSE06, DD-PBE0, HISS, with the search for lower states, in our DFT code (156 atoms): 111 s on one H100.", "single points in HSE06, with the search for lower states, in our DFT code (156 atoms): 38 s on one H100."]}